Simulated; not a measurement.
{"formula": "ZrMo2", "space_group": "Fd-3m", "property": "the elastic constants, and the bulk, shear and Young's moduli, in HSE06", "method": {"name": "small strains in HSE06, starting from the crystal as relaxed in HSE06", "program": "dft", "run_in": "HSE06", "as_run": ["The DFT code strained the relaxed crystal in HSE06. Its stresses are corrected for a coarse k-mesh by runs of r²SCAN. r²SCAN has next to no gap there, so that correction is rough."], "in_general": "The crystal is relaxed in HSE06, with D3 dispersion if its ground state is in HSE06+D3 or has layers, chains or molecules, and strained slightly along each independent direction, in its magnetic order. Each cell's atoms are relaxed on a coarse k-mesh, and r²SCAN's change of stress on a fine one corrects for that, except in magnetic, correlated or nearly gapless insulators. The moduli are Hill's means at 0 K. The DFT code relaxes the crystal and each strained cell's atoms, and gives the stresses. Our own scripts combine them and fit the constants."}, "caution": "Some of these results are doubtful; see the notes after them.", "values": {"bulk_modulus_in_HSE06_in_GPa": 208, "shear_modulus_in_HSE06_in_GPa": 68, "Young's_modulus_in_HSE06_in_GPa": 185}, "structure": {"origin_choice": 2, "cell": {"a": 7.561}, "sites": [["Zr", "8a", 0.125, 0.125, 0.125], ["Mo", "16d", 0.5, 0.5, 0.5]], "relaxed_in": "HSE06", "starting_structure": "a measured one from the Crystallography Open Database"}, "notes_on_the_results": {"notes": ["The DFT code strained the relaxed crystal in HSE06. Its stresses are corrected for a coarse k-mesh by runs of r²SCAN. r²SCAN has next to no gap there, so that correction is rough.", "Elastic constants in GPa (atoms relaxed under strains of about 2%): C₁₁ = 286, C₁₂ = 169, C₄₄ = 76.1.", "A polycrystal, by Hill's mean: bulk modulus 208 GPa, shear modulus 68.5 GPa, Young's modulus 185 GPa, Poisson's ratio 0.35.", "With 216 k-points on the coarse mesh in place of 125, the bulk and shear moduli are 208 and 67.4 GPa, and single strains' stiffnesses move by up to 2%.", "Held at the hybrid's lattice and not its own, and with its atoms relaxed, r²SCAN gives a bulk modulus of 207 GPa and a shear modulus of 62.1 GPa."], "on_the_method": {"caveats": ["With 216 k-points on the coarse mesh in place of 125, the bulk and shear moduli are 208 and 67.4 GPa, and single strains' stiffnesses move by up to 2%."]}}, "run_times": {"this_calculation": ["r²SCAN relaxation in a fixed cell for the elastic constants, 3 runs (6 atoms, 13×13×13 k-mesh): from 3 s (1 step) to 26 s (3 steps) on 16 vCPUs (AMD EPYC), summing to 50 s.", "HSE06 relaxation in a fixed cell for the elastic constants, 2 runs (6 atoms, 5×5×5 k-mesh): 35 s (1 step) and 2.0 min (3 steps) on 16 vCPUs (Intel Xeon).", "r²SCAN single point for the elastic constants, 4 runs (6 atoms): from 3 s (5×5×5 k-mesh) to 7 s (6×6×6 k-mesh) on 4 vCPUs, summing to 19 s.", "r²SCAN single point for the elastic constants, 2 runs (6 atoms, 13×13×13 k-mesh): 5 to 8 s each on 16 vCPUs (AMD EPYC).", "HSE06 single point for the elastic constants, 2 runs (6 atoms, 6×6×6 k-mesh): 2.3 to 2.4 min each on 16 vCPUs (Intel Xeon).", "Together these used 2.2 vCPU-hours."]}}